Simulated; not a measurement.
{"formula": "NaPuO2(CO3)", "space_group": "P6_3/mmc", "property": "relaxed structure and formation energy", "method": {"name": "r²SCAN+U (U = 1 eV on Pu)", "program": "dft", "known_error": "On 18 oxides and halides of Np and Pu in our tests, each left out of the fit of its elements' energies, it missed measured formation enthalpies by 0.04 eV per atom on average, but, partly against estimated enthalpies, it put some halides 0.05 to 0.27 too low."}, "notes": ["A learned potential took the relaxation's first steps, and DFT finished it. No distortion of lower symmetry was looked for, except any that an order of spins or orbitals brings, so the crystal may be unstable against one.", "The values with spin–orbit coupling rest on a further run, with no atom moved and the spins started along c. All the others leave it out.", "The hull is built from a list of measured and predicted phases of these elements, in the same method. Most of those were relaxed by a learned potential and then loosely by DFT, which in a few left the potential's cell as it was.", "The energies of the metals with a U, and of O₂, F₂ and Cl₂, each have a shift that is fitted to measured formation enthalpies.", "The density takes Pu's mass number as 244.", "A label such as O1 counts that element's sites, in the structure's order.", "The formation energy is relative to bcc Na, Pu's fitted energy, graphite and O₂'s fitted energy.", "The moments on plutonium are the spins alone, without the orbital moment, which opposes the spin and is usually as large or larger. The real moments on plutonium, and their order, may be quite different, or they may vanish.", "Plutonium has no stable isotope, so this crystal is radioactive.", "Its gap is called direct or indirect in the zone of the magnetic cell, which is twice as large as the crystal's primitive cell and folds its bands.", "The formation energy isn't corrected for spin–orbit coupling.", "In our tests on NpO₂ and PuO₂, the gap in r²SCAN+U was 0.9 to 1.4 eV too narrow (against the measured gaps in McCleskey et al., J. Appl. Phys. 113, 013515, 2013).", "With spin–orbit coupling a gap in r²SCAN+U is usually too narrow, so it needn't be nearer the real one than the gap without.", "r²SCAN+U can choose the wrong magnetic order, or give one to a crystal that really has none."], "caution": "Some of these results are doubtful; see the notes after them.", "values": {"formation_energy_eV_per_atom": -2.399, "energy_above_hull_meV_per_atom": 13, "band_gap_eV": 2.88, "gap_is_direct": false, "least_direct_gap_eV": 2.9, "density_g_per_cm3": 5.84, "volume_Å3_per_atom": 12.75, "magnetic_order": "antiferromagnetic", "kind_of_order_is_decided_in_this_method": true, "net_moment_μB_per_formula_unit": 0.0, "band_gap_with_spin_orbit_eV": 2.45, "dimensions_of_bonding": 3, "is_polar": false, "nearest_neighbours_Å": {"C–O": 1.28, "Pu–O": 1.8, "Na–O": 2.83}, "neighbours": {"Na": "12 O (6 at 2.83 and 6 at 2.96 Å) [NaO₁₂ icosahedron]", "Pu": "8 O (2 at 1.80 and 6 at 2.53 Å, the nearest two 180° apart) [distorted PuO₈ hexagonal bipyramid]", "C": "3 O at 1.28 Å", "O1": "1 Pu at 1.80 Å and 3 Na at 2.96 Å", "O2": "1 C at 1.28 Å, 2 Pu at 2.53 Å and 2 Na at 2.83 Å"}, "shortest_distances_of_other_pairs_Å": {"Na–Pu": 3.72}, "lowest_mixture_of_other_formulas": [{"formula": "Na4PuO2(CO3)3", "space_group": "Cc", "share_of_atoms": 0.594, "formation_energy_eV_per_atom": -2.096, "structure_is_by_analogy": true}, {"formula": "PuO2(CO3)", "space_group": "Imm2", "share_of_atoms": 0.219, "formation_energy_eV_per_atom": -2.234, "structure_is_from": "OQMD"}, {"formula": "PuO2", "space_group": "Fm-3m", "share_of_atoms": 0.188, "formation_energy_eV_per_atom": -3.613, "structure_is_from": "the Materials Project"}], "energy_above_that_mixture_meV_per_atom": 12}, "structure": {"cell": {"a": 5.053, "c": 9.228}, "sites": [["Na", "2a", 0, 0, 0], ["Pu", "2c", "1/3", "2/3", 0.25], ["C", "2d", "1/3", "2/3", 0.75], ["O", "4f", "1/3", "2/3", 0.0554], ["O", "6h", 0.8134, 0.6268, 0.25]], "relaxed_in": "r²SCAN+U (U = 1 eV on Pu)", "before_relaxation": {"source": "a calculated one, made by putting other elements into a structure from the Materials Project or the Crystallography Open Database and relaxing it with the learned potential PET-OMat", "space_group": "P6_3/mmc", "cell": {"a": 5.103, "c": 9.668}, "sites": [["Na", "2a", 0, 0, 0], ["Pu", "2c", "1/3", "2/3", 0.25], ["C", "2d", "1/3", "2/3", 0.75], ["O", "4f", "1/3", "2/3", 0.0601], ["O", "6h", 0.8133, 0.6266, 0.25]]}}, "notes_on_the_results": {"notes": ["Through its 12 O, Na shares faces with 2 Na and 6 Pu, edges with 6 Na, and corners with 6 C. Through its 8 O, Pu shares faces with 6 Na, edges with 3 C, and corners with 6 Pu. Through its 3 O, C shares edges with 3 Pu, and corners with 6 Na.", "The crystal lies 13 meV per atom above another structure of this formula, one built by analogy with a form of NaNpCO₅, in space group Pmn2_1. That structure has a formation energy of −2.412 eV per atom and 14.1 Å³ per atom, and is listed with 16 atoms in its primitive cell. On its own mesh of k-points, that structure's gap is 2.8 eV in r²SCAN+U (a full calculation may find another magnetic order, and a gap that differs by about 1 eV).", "Occupations of the f shells' natural orbitals, out of 1 for each spin, with U = 1 eV on Pu: Pu, majority 0.99 × 3, 0.65, 0.26 × 2, 0.06 and minority 0.50, 0.18 × 2, 0.06, 0.01 × 3. These 5f orbitals are found without spin–orbit coupling, which would mix them, so the real states are combinations of them.", "The electrons with a U may settle in several states, and this is the lowest that a search found in this cell."]}, "run_times": {"relaxation_and_ground_state": ["The learned potential PET-OMat, first guess at the structure, which DFT may not use (16 atoms): 7 s on 4 vCPUs (AMD EPYC).", "r²SCAN+U single point, 11 runs: from 7 s (16 atoms, 75 k-points, light settings) to 50 s (32 atoms, 16 k-points, spin-polarised, light settings) on 4 vCPUs (Intel Xeon), summing to 5.1 min.", "r²SCAN+U single point, 6 runs (spin-polarised): from 8 s (16 atoms, 75 k-points) to 50 s (32 atoms, 128 k-points) on 16 vCPUs, summing to 2.3 min.", "r²SCAN+U search for the lowest filling of the orbitals, 2 runs (spin-polarised, light settings): 17 s (16 atoms, 18 k-points) and 36 s (32 atoms, 12 k-points) on 4 vCPUs (Intel Xeon).", "r²SCAN+U relaxation (16 atoms, 75 k-points, spin-polarised, 6 steps): 45 s on 16 vCPUs (Intel Xeon).", "r²SCAN+U single point with band energies, 3 runs (32 atoms, spin-polarised): from 22 s (16 k-points, bands at 11 k-points) to 62 s (128 k-points, bands at 35 k-points) on 16 vCPUs (Intel Xeon), summing to 2.2 min.", "r²SCAN+U+SOC single point with band energies, 2 runs (32 atoms, 16 k-points): 4.3 min (bands at 11 k-points) and 44 min (with a search for the band edges over many further k-points) on 16 vCPUs (Intel Xeon).", "Together these used 15 vCPU-hours."]}}